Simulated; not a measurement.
{"formula": "AgScSe2", "space_group": "P-3m1", "property": "point defect", "of": {"defect": "interstitial Ag"}, "method": {"name": "r²SCAN supercell at one k-point, searched from several starting structures in PBEsol, corrected for its size, and set against HSE06's band edges", "program": "VASP 6.6.1, with our DFT code for the band edges and the permittivity, and pydefect 0.10.1 for the correction"}, "notes": ["Charges from +3 to −1 were calculated, in a supercell of 48 atoms whose images lie 10.2 Å apart. There, at one mean-value k-point, away from Γ, VASP relaxed nine defect structures with PBEsol, and then, with r²SCAN, the best at each charge that the defect held. A relaxation stops, often at its first step in the second functional, once it is predicted to gain under 4 meV more in the first or 8 meV in the second, and that gain is counted. One that runs out of steps may have up to 50 meV left. The size correction (after Kumagai and Oba) uses a static permittivity of 16 to 27 by axis.", "Where Ag has a partly filled d or f shell, its levels are less sure, since r²SCAN misplaces such a shell.", "Only its likeliest places were calculated, so a lower one may have been missed. Only the nearest neighbours are listed, so longer bonds may be left out.", "The remaining notes are on the crystal's structure and ground state.", "r²SCAN puts Cu's and Ag's filled d levels too high, so such a compound's gap is typically 0.6 to 1.1 eV too narrow, and can close."], "values": {"host_band_gap_eV": 1.52, "stable_charges": [1, 0], "transition_levels": [{"charges": "+1/0", "above_valence_band_eV": 1.5, "below_conduction_band_eV": 0.02, "kind": "shallow donor"}], "formation_energy_with_fermi_level_at_valence_band_top_eV": {"+1": 0.3, "0": 1.81}, "formation_energy_with_fermi_level_in_mid_gap_eV": 1.06, "growth_for_these_energies": {"favours_the_defect": "most", "chemical_potentials_from_elements_at_0_K_eV": {"Ag": 0.0}, "in_equilibrium_with": ["elemental Ag"]}, "opposite_growth": {"chemical_potentials_from_elements_at_0_K_eV": {"Ag": -0.18}, "in_equilibrium_with": ["solid Sc₂Se₃ from the Materials Project", "solid AgSe₂ (structure by analogy)"], "adds_to_formation_energy_eV": 0.18}}, "structure": {"cell": {"a": 3.896, "c": 6.627}, "sites": [["Ag", "1a", 0, 0, 0], ["Sc", "1b", 0, 0, 0.5], ["Se", "2d", "1/3", "2/3", 0.2683]], "relaxed_in": "r²SCAN", "starting_structure": "a calculated one from the Materials Project"}, "ground_state": {"method": "r²SCAN", "program": "our DFT code", "energy_above_hull_meV_per_atom": 0, "magnetic_order": "none"}, "notes_on_the_results": {"notes": ["Aligned by the mean electrostatic potential, HSE06's valence-band top lies 0.27 eV below r²SCAN's, and its conduction-band bottom 0.26 eV above r²SCAN's, whose gap is 0.98 eV with the supercell's settings. Unless it is said below, a deep level stays put while those edges move, so its depth changes by that edge's shift.", "The level (+1/0) is shallow: no deeper state of its electron was found by a search that began in PBEsol, and a hydrogen-like model with a calculated band mass of 0.6 free-electron masses binds it by roughly 0.016 eV.", "At a charge of +1, it has 4 Se at 2.56 to 2.64 Å and 3 Ag at 2.81 Å."], "on_the_method": {"known_error": "This sort of defect wasn't checked systematically, but donors' levels deeper than 0.1 eV were 0.4 eV from measured ones on average, and anion vacancies' 0.6 eV; formation energies were 0.5 eV off for Schottky and Frenkel pairs, nearly all in halides, and a like calculation of neutral oxygen vacancies was 0.8 eV off."}}, "run_times": {"this_property": ["Our DFT code, r²SCAN single point (4 atoms, 144 k-points): 5 s on 4 vCPUs (AMD EPYC).", "Our DFT code, HSE06 single point with band energies (4 atoms, 196 k-points, bands at 3 k-points): 34 s on 16 vCPUs (AMD EPYC).", "Our DFT code, r²SCAN single point with band energies (4 atoms, 243 k-points, bands at 4 k-points): 5 s on 4 vCPUs (AMD EPYC).", "Our DFT code, r²SCAN DFPT Γ-point phonons, permittivity and Born charges with their ground state (4 atoms, 196 k-points, 405-point k-mesh for the density and further k-points of its own for the field's response): 72 s on 4 vCPUs (AMD EPYC).", "pydefect, finite-size charge corrections, 9 runs: 2 to 3 s each on 4 vCPUs (AMD EPYC), summing to 24 s.", "Its runs, timed or not, include those on the perfect crystal, and any on an element, but not those behind its hull of competing phases."]}}